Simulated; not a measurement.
{"property": "capture of carriers at a defect's level", "host": "4H-SiC", "formula": "SiC", "space_group": "P6_3mc", "defect": "F on a site of C next to Ti on a site of Si", "symbol": "F_C–Ti_Si", "level": "(+3/+2)", "lies_on": "the hexagonal site of C and the quasi-cubic site of Si", "series": ["Capture at the levels of F_C–Ti_Si in 4H-SiC", "Capture at the (+3/+2) level of F_C in 4H-SiC, alone and with a neighbouring defect", "Capture at the (+3/+2) level of Ti_Si in 4H-SiC, alone and with a neighbouring defect"], "method": "Every value is calculated by DFT, and not measured, in our plane-wave PAW DFT code. Each is under its method's name: the screened hybrid HSE06; DD-r²SCAN, which is r²SCAN with a share of 1/ε∞ = 0.151 of unscreened exact exchange; the middle-range hybrid HISS; or plain r²SCAN, whose gap is too narrow. The cell has 160 sites, on r²SCAN's lattice, with a shifted 2×2×2 k-mesh and smooth cutoffs centred on 510 eV (HSE06 and HISS) and 570 eV (DD-r²SCAN and r²SCAN). Each charge's start came from a search of many sites, shapes and spins in r²SCAN and HSE06, on an earlier build. HSE06 relaxed those starts. To find two states that a downhill path joins, one charge's structure is then given the other charge and relaxed. Each method relaxed both states at those spins, and followed each along the line through the minima, with closed shells kept unpolarised. Lower electronic states were searched for at both minima's structures, and not at the other points. The points take a looser SCF tolerance than the default, which moved a test's energy by under 0.2 meV. Where the carrier leaves its orbital on the defect, the difference of the two curves is extended as a straight line. Levels have Kumagai and Oba's correction (Phys. Rev. B 89, 195205), and count from that method's own band edges. The ions beyond the cell are added, as a second vibration that a point charge displaces, to the relaxation energies, Huang–Rhys factors, light, barriers and cross-sections. Cross-sections follow Alkauskas, Yan and Van de Walle (Phys. Rev. B 90, 075202), on each method's anharmonic curves. All take HSE06's electron–phonon coupling with the bands within 26 meV of the edge, uncorrected for the cell's charge, and a point charge's Sommerfeld factor at HSE06's harmonic mean mass. That analysis is by our own code. There is no spin–orbit coupling, dispersion term, vibrational entropy or narrowing of the gap by vibrations.", "lab_check": {"result": "This kind missed most of the marks that were set before it was compared with measurements. Only its levels passed. The figures are HSE06's, mostly for Si, Ge and GaN, and no gate oxide or silicon nitride was checked.", "levels": "Passed in HSE06 and DD-r²SCAN, and missed in the other two. 55 of 57 were found, and missed by 0.13 eV on average (10% of the gap), and by up to 0.67. DD-r²SCAN's missed by 0.13, HISS's by 0.18 and r²SCAN's by 0.28. Differences within a host missed by 0.14 eV, which is 90% of their mean size, though those over 0.2 eV had the right sign in 93% of pairs. The only three in oxides (Ga₂O₃ and ZnO) were all about 0.4 eV too shallow (34 to 71% of their depth). HSE06's gaps of GaN and AlN are 8% too narrow, and the other hybrids' 5 to 16% too wide. Oxides' gaps may be further off.", "relaxation_energies": "Missed. 20 were too large by 0.17 eV on average (53% of the measured mean), as an offset and not a factor, and the other hybrids' were larger still. In GaN about 0.07 eV of that comes from how the measured ones are defined. Changes within a host were good to 28%, and those over 0.1 eV had the right sign in 96% of pairs. Ten phonon energies were 37% too low, largely as they leave out the ions beyond the cell.", "light": "Missed. All 16 energies were too low, by 0.45 eV on average (17%; DD-r²SCAN's missed by 12% and HISS's by 11%) and by up to 1.3 in ZnO, though changes over 0.2 eV within a host all had the right sign. Ten widths in GaN were within 11% on average, but their order was unreliable.", "cross_sections": "Missed badly. 30 of 44 got a value. The 16 that release under three times their relaxation energy were off by a median factor of 10, and by up to 10⁵. The other 14 were off by a median factor of about 6,000, and by up to 10¹⁰ or more, nearly all too low, as were all 7 at attractive centres.", "barriers": "Missed. The cross-sections' own had a value for only 11, which missed by 0.02 eV on average, or as much as their size. Of the 16 classical barriers on the curves, 8 were under 0.1 eV, and the rest were 0.12 to 2.3 eV. So a high barrier or a small cross-section here doesn't show that the real capture is slow."}, "known_error": "A random sample, of 69 levels of 25 defects, was repeated in HSE06 in a cell about twice as large, at one k-point. In gaps over 2 eV the levels moved by 0.3% of the gap on average, the relaxation energies by 1.5% of their mean and the barriers by 5% of theirs. In narrower gaps those were 1.3%, 7% and 27%, the last mostly in a few cases. Cross-sections typically moved under twofold, but at worst by over 10⁵ (in Ge). By the later, fuller set of those repeats, about one in nine distances between the minima, and one in seven Huang–Rhys factors, moved by 10% or more. Searching 26 crossings in all coordinates changed their barriers by about 20% of their mean, and lowered 5 by over 0.1 eV. In a small cell, VASP's HSE06 repeated 172 sums of the two relaxation energies to 0.3% of their mean in the wider gaps, and to 0.5% in the narrower. In one more it ended in another electronic state, and was 55% higher. A barrier that rests on an extended curve is rough. Searching 61 defects again, with three times the random moves, found a lower state at 7 of their 183 stable charges (4%).", "definitions": "Q is the mass-weighted distance along the straight line from the higher charge's minimum (x = 0) to the lower's (x = 1). A charge's relaxation energy is its energy at the other's structure above its own minimum. Its phonon energy is from the cell's curvature along Q about that minimum, and its Huang–Rhys factor counts the phonons in its relaxation. A barrier on the curves is the least classical energy at which the two states meet, with the carrier at its band's edge. Tunnelling or a crossing off the line can make a real activation energy far lower, and a repulsive centre's field adds to it. Marcus's is (released − λ)²/4λ, for the mean relaxation energy λ, where the two are within twofold. A capture is inverted if it releases more than the final charge's relaxation energy. Light's energies are vertical ones, between the level and that band's edge. They're given where they lie in the gap and both charges keep the carrier on the defect, and don't show that it glows. A width is at half height, for a Gaussian. It takes one vibration along the line for all those in the cell, and so is narrower than they would give wherever soft and stiff ones both take part. A cross-section is for direct capture by many phonons alone, into one final structure, and is the coefficient over √(3kT/m), with the density-of-states mass. It leaves out capture through excited or hydrogen-like states, other vibrations, Auger capture and light, so a real one can be far larger. The carrier is taken to be in its band, though many oxides trap holes by themselves. A host's atom between the sites, with an empty site beside it, has sometimes just swung aside by about 1 Å, with its bonds whole. A small v is a vacancy.", "notes_with_values_in_HSE06_unless_they_name_another_method": ["Some of these results are doubtful; see the notes after them."], "band_gap_eV": {"HSE06": 3.14, "DD-r²SCAN": 3.5, "HISS": 3.68, "r²SCAN": 2.61}, "level_above_valence_band_eV": {"HSE06": 1.06, "DD-r²SCAN": 1.12, "HISS": 1.12, "r²SCAN": 0.6}, "distance_between_the_minima_u½Å": {"HSE06": 2.7, "DD-r²SCAN": 2.78, "HISS": 1.21, "r²SCAN": 2.71}, "longest_move_of_an_atom_Å": {"HSE06": 0.46, "DD-r²SCAN": 0.47, "HISS": 0.12, "r²SCAN": 0.46}, "part_of_each_relaxation_energy_from_ions_beyond_the_cell_eV": 0.09, "states": [{"charge": 3, "net_spin_μB": 0, "structure_in_HSE06": "One F lies on a 4-fold site of C, with 3 Si at 1.95 to 2.36 Å and 1 Ti at 2.00 Å. One Ti lies on a 4-fold site of Si, with 3 C at 1.96 to 1.99 Å and 1 F at 2.00 Å. Those two atoms are 2.00 Å apart.", "relaxation_energy_eV": {"HSE06": 0.99, "DD-r²SCAN": 1.03, "HISS": 0.54, "r²SCAN": 0.92}, "phonon_energy_meV": {"HSE06": 33, "DD-r²SCAN": 33, "HISS": 52, "r²SCAN": 32}, "Huang_Rhys_factor": {"HSE06": 28.0, "DD-r²SCAN": 29.0, "HISS": 9.4, "r²SCAN": 27.0}}, {"charge": 2, "net_spin_μB": 1, "structure_in_HSE06": "One F lies 0.58 Å from a 4-fold site of C, with 2 Si at 1.91 to 1.92 Å and 1 Ti at 2.10 Å. One Ti lies on a 4-fold site of Si, with 3 C at 1.96 to 2.10 Å and 1 F at 2.10 Å. Those two atoms are 2.10 Å apart.", "relaxation_energy_eV": {"HSE06": 0.56, "DD-r²SCAN": 0.61, "HISS": 0.54, "r²SCAN": 0.64}, "phonon_energy_meV": {"HSE06": 35, "DD-r²SCAN": 36, "HISS": 51, "r²SCAN": 35}, "Huang_Rhys_factor": {"HSE06": 14.0, "DD-r²SCAN": 15.0, "HISS": 9.6, "r²SCAN": 16.0}}], "electron_capture": {"reaction": "F_C–Ti_Si(+3) + e⁻ → F_C–Ti_Si(+2)", "centre": "attractive", "energy_released_eV": {"HSE06": 2.08, "DD-r²SCAN": 2.39, "HISS": 2.56, "r²SCAN": 2.01}, "barrier_rests_on_an_extended_curve_in": "HISS", "barrier_on_the_curves_eV": {"HSE06": "not found, as the level stops moving", "DD-r²SCAN": "not found, as the level stops moving", "r²SCAN": "not found, as too few points count"}, "Marcus's_barrier_eV": {"HSE06": 0.55, "DD-r²SCAN": 0.74, "HISS": 1.88, "r²SCAN": 0.49}, "emitted_light_eV": {"HSE06": 1.52, "DD-r²SCAN": 1.77, "HISS": 2.01, "r²SCAN": 1.37}, "its_width_at_0_K_eV": {"HSE06": 0.27, "DD-r²SCAN": 0.27, "HISS": 0.43, "r²SCAN": 0.28}, "absorbed_light_that_frees_the_carrier_eV": {"HSE06": 3.07, "DD-r²SCAN": 3.42, "HISS": 3.1}, "no_cross_section": "The curves give none."}, "hole_capture": {"reaction": "F_C–Ti_Si(+2) + h⁺ → F_C–Ti_Si(+3)", "centre": "repulsive", "energy_released_eV": {"HSE06": 1.06, "DD-r²SCAN": 1.12, "HISS": 1.12, "r²SCAN": 0.6}, "barrier_on_the_curves_eV": {"HSE06": 0.0, "DD-r²SCAN": 0.0, "r²SCAN": 0.03}, "Marcus's_barrier_eV": {"HSE06": 0.03, "DD-r²SCAN": 0.03, "HISS": 0.16, "r²SCAN": 0.01}, "emitted_light_eV": {"HSE06": 0.07, "DD-r²SCAN": 0.08, "HISS": 0.58}, "its_width_at_0_K_eV": {"HISS": 0.42}, "absorbed_light_that_frees_the_carrier_eV": {"HSE06": 1.62, "DD-r²SCAN": 1.73, "HISS": 1.67, "r²SCAN": 1.24}, "no_cross_section": "No usable electron–phonon coupling was obtained."}, "agreement_between_methods": {"the_level_lies": {"in the gap's lower half": "HSE06, DD-r²SCAN, HISS and r²SCAN"}, "the_electron's_capture_is": {"inverted": "HSE06, DD-r²SCAN, HISS and r²SCAN"}, "the_hole's_capture_is": {"inverted": "HSE06, DD-r²SCAN and HISS", "not inverted": "r²SCAN"}, "range_of_λ_among_the_hybrids_as_percent_of_its_mean": 40}, "atoms_in_HSE06": {"orbital_that_takes_the_carrier": "By Löwdin's projections at x = 0.5 and one k-point, which can make like atoms differ, it has 47% on Ti1 (mostly d) and 20% on Si3 (mostly p), and 5% on the half of the atoms that is furthest from the defect.", "bonds_and_near_distances_that_change_most_Å_from_+3_to_+2": ["Si2–F1 2.304 → 1.916", "Ti1–Si3 3.36 → 3.03", "C3–Ti1 1.991 → 2.102", "F1–Ti1 2.002 → 2.101", "C4–Ti1 3.029 → 2.938", "Si4–C4 1.983 → 1.914", "Si3–C5 1.800 → 1.845"], "columns": "atom | place at x = 0, in Å from the defect's middle | move to x = 1, in Å | moments at x = 0 and 1, in μB | Bader charges likewise", "nearest_atoms": ["F1 | 0.87 0.42 -0.25 | 0.11 0.23 0.38 | 0.00 0.07 | -0.90 -0.96", "Ti1 | -0.87 -0.42 0.25 | 0.04 0.03 -0.17 | 0.00 0.33 | 1.91 1.82", "Si1 | 2.43 -0.56 0.42 | 0.02 0.02 0.04 | 0.00 0.01 | 2.89 2.90", "C1 | -0.91 -2.29 -0.32 | 0.00 -0.02 -0.03 | 0.00 0.00 | -2.53 -2.57", "C2 | -2.51 0.49 -0.32 | -0.01 0.01 -0.02 | 0.00 0.00 | -2.55 -2.57", "C3 | -0.90 -0.43 2.24 | 0.03 0.02 -0.06 | 0.00 0.01 | -2.56 -2.61", "Si2 | 0.66 2.60 0.46 | 0.03 -0.09 0.00 | 0.00 0.01 | 2.81 2.89", "Si3 | 0.67 0.46 -2.60 | -0.07 -0.04 0.14 | 0.00 0.26 | 2.79 2.36", "C4 | -0.90 -0.43 -2.78 | -0.07 -0.04 -0.08 | 0.00 0.07 | -2.84 -2.86", "C5 | 2.20 -0.44 -2.84 | -0.03 0.00 0.01 | 0.00 0.02 | -2.85 -2.85", "Si4 | -0.90 -0.43 -4.76 | -0.02 -0.01 -0.01 | 0.00 0.03 | 2.83 2.86"]}, "curves_in_HSE06": {"columns": "x | Q in u½Å | the cell's energy in eV above its own minimum, of F_C–Ti_Si(+3) | of F_C–Ti_Si(+2). Brackets mark a point that the curve leaves out, as one charge's electrons are changing their state there or before it, and a dash one that wasn't obtained.", "points": ["-1.53 | -4.13 | 2.614 | –", "-1.15 | -3.10 | 1.416 | –", "-0.77 | -2.09 | 0.617 | (1.207)", "-0.39 | -1.05 | 0.150 | 0.786", "0.00 | 0.00 | 0.000 | 0.475", "0.25 | 0.68 | 0.058 | 0.349", "0.50 | 1.35 | 0.228 | 0.202", "0.75 | 2.03 | 0.509 | 0.060", "1.00 | 2.70 | 0.901 | 0.000", "1.40 | 3.78 | 1.764 | 0.200", "1.67 | 4.52 | (2.551) | 0.629", "1.97 | 5.32 | (3.578) | 1.427", "2.26 | 6.12 | (4.787) | 2.624"]}, "host_crystal": {"primitive_cell_Å": ["3.0779 0.0000 0.0000", "-1.5390 2.6655 0.0000", "0.0000 0.0000 10.0772"], "supercell_matrix": [[0, 4, 0], [2, -1, -1], [-5, -2, 0]], "nearest_image_Å": 12.3, "means_over_directions_in_r²SCAN": {"optical_permittivity": 6.64, "static_permittivity": 10.0, "mean_longitudinal_optical_phonon_meV": 121}, "masses_of_one_band_and_valley_in_HSE06": {"electron": {"density_of_states": 0.35, "harmonic_mean": 0.34}, "hole": {"density_of_states": 1.6, "harmonic_mean": 0.68}}}, "notes_on_the_results": {"notes_with_values_in_HSE06_unless_they_name_another_method": ["F_C–Ti_Si(+2) is never the lowest charge (a negative U), by at least 0.01 eV: +3 and +1 are equal at 1.05 eV from the valence band's edge.", "In HSE06 and DD-r²SCAN the level stops moving along the line before it reaches the conduction band. An excited state, which an extended curve may follow, or other motions could still take it there, so this doesn't show that electrons are captured slowly.", "In HISS an atom ended over 0.25 Å from its start, so the values are for another structure than HSE06's."]}, "run_times": ["HSE06 relaxation and search for lower electronic states in our DFT code, 3 runs (160 atoms): 27 to 34 s each on one H100.", "HSE06 in our DFT code: both charges' relaxations, the points of both curves, and the searches for lower electronic states (160 atoms): 252 s on one H100.", "HSE06 relaxation of the perfect supercell, and band edges in the primitive cell, in our DFT code (160 atoms): 17 s on one H200.", "HSE06 electron–phonon couplings with the band edges in our DFT code (160 atoms): 97 s on one H100.", "DD-r²SCAN in our DFT code: both charges' relaxations, the points of both curves, and the searches for lower electronic states (160 atoms): 365 s on one H100.", "DD-r²SCAN relaxation of the perfect supercell, and band edges in the primitive cell, in our DFT code (160 atoms): 17 s on one H200.", "HISS in our DFT code: both charges' relaxations, the points of both curves, and the searches for lower electronic states (160 atoms): 487 s on one H100.", "HISS relaxation of the perfect supercell, and band edges in the primitive cell, in our DFT code (160 atoms): 24 s on one H200.", "r²SCAN in our DFT code: both charges' relaxations, the points of both curves, and the searches for lower electronic states (160 atoms): 1,577 s on 32 vCPUs (AMD EPYC 9755).", "r²SCAN relaxation of the perfect supercell, and band edges in the primitive cell, in our DFT code (160 atoms): 28 s on 32 vCPUs (AMD EPYC)."]}